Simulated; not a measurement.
{"formula": "Ca2MgAu4Sn3", "space_group": "P-4m2", "property": "electric field gradients and quadrupole couplings", "method": {"name": "r²SCAN", "program": "dft", "known_error": "These runs use's own PAW data, which differ from the ground state's."}, "notes": ["The gradients are for atoms at rest. Vzz is the tensor's principal value of largest size. A coupling is the size of eQVzz/h, for the isotope's tabulated quadrupole moment Q (Stone, IAEA, INDC(NDS)-0833, 2021). A site's number counts its element's sites in the structure's order.", "Spin–orbit coupling is left out, which can move the gradients at and beside Au and Sn. In our tests it moved some heavy elements' by next to nothing, and Bi's in Bi₂Se₃ by over half."], "caution": "Some of these results are doubtful; see the notes after them.", "structure": {"cell": {"a": 4.524, "c": 11.509}, "sites": [["Ca", "2g", 0, 0.5, 0.2631], ["Mg", "1a", 0, 0, 0], ["Au", "1c", 0.5, 0.5, 0.5], ["Au", "1d", 0, 0, 0.5], ["Au", "2g", 0, 0.5, 0.8653], ["Sn", "1b", 0.5, 0.5, 0], ["Sn", "2g", 0, 0.5, 0.636]], "relaxed_in": "r²SCAN", "starting_structure": "a calculated one from the Alexandria database"}, "values": {"sites": {"Ca": {"Vzz_1e21_V_per_m2": 0.86, "asymmetry": 0.54, "isotope": "43Ca", "quadrupole_coupling_size_MHz": 0.845, "highest_NQR_line_MHz": 0.176}, "Mg": {"Vzz_1e21_V_per_m2": 0.21, "asymmetry": 0.0, "isotope": "25Mg", "quadrupole_coupling_size_MHz": 1.01, "highest_NQR_line_MHz": 0.303}, "Au1": {"Vzz_1e21_V_per_m2": -6.65, "asymmetry": 0.0, "Vzz_axis": "along c", "isotope": "197Au", "quadrupole_coupling_size_MHz": 87.9, "highest_NQR_line_MHz": 44.0}, "Au2": {"Vzz_1e21_V_per_m2": -4.41, "asymmetry": 0.0, "Vzz_axis": "along c", "isotope": "197Au", "quadrupole_coupling_size_MHz": 58.3, "highest_NQR_line_MHz": 29.1}, "Au3": {"Vzz_1e21_V_per_m2": 18.8, "asymmetry": 0.17, "Vzz_axis": "at right angles to c", "isotope": "197Au", "quadrupole_coupling_size_MHz": 249, "highest_NQR_line_MHz": 125}, "Sn1": {"Vzz_1e21_V_per_m2": 4.17, "asymmetry": 0.0}, "Sn2": {"Vzz_1e21_V_per_m2": 0.82, "asymmetry": 0.82}}}, "ground_state": {"method": "r²SCAN", "program": "dft", "energy_above_hull_meV_per_atom": 69, "magnetic_order": "none"}, "notes_on_the_results": {"notes": ["At Au1, a coarser mesh of k-points changes the gradient by 7%.", "By Löwdin's projections in the DFT code, Au1's d orbitals hold 9.67 electrons, and dxy + dx²−y² − (dxz + dyz)/2 − dz² is +0.02, with z along the axis of Vzz; Au2's d orbitals hold 9.67 electrons, and dxy + dx²−y² − (dxz + dyz)/2 − dz² is +0.03, with z along the axis of Vzz; Au3's d orbitals hold 9.69 electrons, and dxy + dx²−y² − (dxz + dyz)/2 − dz² is −0.04, with z along the axis of Vzz. These counts move charge from anions to cations, so they compare only between sites with like neighbours, and to about 0.03 electron. A positive imbalance makes Vzz more positive, but uneven p orbitals, which aren't counted, often outweigh it.", "The gradient at Au1, Au2 and Au3 is less sure than the known error says. Those of linear gold(I) were 11 to 38% too small, and those of square-planar gold(III) up to 1.9 mm/s off, most of all where the measured one is near zero.", "At Ca, Mg, Sn1 and Sn2, a coarser mesh of k-points may change the gradient by up to a quarter, or by 0.04 × 10²¹ V/m² where it is small.", "Where the asymmetry is near 1, Vzz's sign and axis say little."]}, "run_times": {"this_property": ["r²SCAN single point with electric field gradients (10 atoms, 1,620 k-points): 3.3 min on 4 vCPUs (Intel Xeon).", "r²SCAN single point with electric field gradients on a coarser k-mesh as a check (10 atoms, 784 k-points): 2.4 min on 4 vCPUs (Intel Xeon).", "r²SCAN single point (10 atoms, 384 k-points): 64 s on 4 vCPUs (Intel Xeon).", "Together these used 27 vCPU-minutes."]}}